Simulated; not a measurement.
{"formula": "CsTbCdSe3", "space_group": "Cmcm", "property": "lattice thermal conductivity", "of": {"temperature_K": 300}, "method": {"name": "the phonons' Boltzmann equation with three-phonon, four-phonon and isotope scattering, and wave-like tunnelling between branches, on forces from r²SCAN+rVV10", "program": "Our DFT code, phono3py 4.13 and FourPhonon 1.3, with our own scripts for the force constants", "known_error": "In our test of r²SCAN near 300 K on 44 crystals that are bonded in three dimensions, it lay typically 13% above single crystals' measured values and 50% above polycrystals', and one in ten was off by a factor of 2."}, "notes": ["The conductivity is a mean over directions, for the perfect lattice as it is at 0 K, whether or not that survives to this temperature.", "The force constants were fitted to the forces in 118 randomly displaced supercells, with Born charges found by perturbation theory in our DFT code with r²SCAN.", "The strongest bonds set the cubic forces' share, which says little of a loosely held atom.", "The carriers' medians are weighted by the heat that each mode carries, and that of the free path needn't be the product of the other two. These medians follow whichever modes still carry the heat, so more scattering can raise them.", "The carriers' speed along a direction is only its part that way, and the figures that name no direction are of the mean.", "Branches are counted from the lowest at each wavevector.", "The phonons' mesh has 750 wavevectors, and a listed mode's share of the heat is that of all its equivalent wavevectors together. The modes nearest Γ also stand for the longer waves that the mesh misses, so their shares, and those of the lowest frequencies, depend on the mesh. The four-phonon rates are sampled at random, so the lifetime and share of a mode that is scattered mostly that way can be far off.", "Tunnelling between branches is in the conductivity, and is left out of the shares of the heat and of the medians.", "The 4f levels of Tb, which scatter phonons and hold heat in a real crystal, are left out.", "An element's sites are numbered in the order in which the structure lists them.", "Wavevectors q are in the reciprocal axes of the conventional cell. After ≡ comes the shortest equivalent one.", "Our tests of these vibrations against measurement had no crystal with a partly filled 4f shell in the core.", "The remaining notes are on the crystal's structure and ground state.", "Tb is calculated as trivalent, with its 4f electrons held in the core, so their moment and levels are left out. Its PAW file is pslibrary's, regenerated with an added f projector that was set by agreement with VASP.", "The gap in r²SCAN+rVV10 is usually too narrow, but the 4f levels that are left out, above all Pr's and Tb's, can really lie inside a wide gap, and make the real one narrower still."], "caution": "Some of these results are doubtful; see the notes after them.", "values": {"conductivity_W_per_m_K": 1.3, "conductivity_by_axis_W_per_m_K": {"a": 2.0, "b": 0.6, "c": 1.4}, "isotopically_pure_conductivity_W_per_m_K": 1.3, "conductivity_in_100_nm_grains_W_per_m_K": 1.1, "conductivity_by_axis_within_one_100_nm_grain_W_per_m_K": {"a": 1.6, "b": 0.48, "c": 1.1}, "frequency_below_which_heat_is_carried_in_100_nm_grains_cm-1": {"50%": 44, "90%": 127}, "percent_of_heat_by_the_lowest_three_branches_in_100_nm_grains": 43, "lattice_thermal_diffusivity_mm2_per_s": 1.0, "isochoric_heat_capacity_MJ_per_m3_K": 1.29, "heat_carriers": {"median_free_path_nm": 13, "median_speed_km_per_s": 1.4, "median_lifetime_ps": 9.9, "percent_of_heat_capacity_that_carries_half_the_heat": 2.7}, "heat_carriers_along_the_best_direction": {"median_speed_km_per_s": 1.2, "median_lifetime_ps": 9.3, "percent_of_heat_capacity_that_carries_half_the_heat": 2.0}, "heat_carriers_along_the_worst_direction": {"median_speed_km_per_s": 0.79, "median_lifetime_ps": 13, "percent_of_heat_capacity_that_carries_half_the_heat": 0.69}, "frequency_below_which_heat_is_carried_cm-1": {"50%": 37, "90%": 118}, "percent_of_heat_by_frequency_cm-1": {"0 to 20": 20, "20 to 40": 33, "40 to 60": 22, "60 to 80": 8, "80 to 100": 5, "100 to 120": 2, "120 to 140": 3, "140 to 160": 2, "over 160": 4}, "percent_of_heat_by_branch": {"1": 12, "2": 18, "3": 23, "4": 8, "5": 5, "6": 3, "7 to 36": 32}, "modes_that_carry_the_most_heat": [{"branch": 3, "at": "q = (1/15, 0, 0)", "equivalent_wavevectors": 2, "frequency_cm-1": 17, "speed_km_per_s": 3.2, "lifetime_ps": 86, "percent_of_heat": 4.1}, {"branch": 2, "at": "q = (0, 0, 1/5)", "equivalent_wavevectors": 2, "frequency_cm-1": 12, "speed_km_per_s": 2.0, "lifetime_ps": 90, "percent_of_heat": 1.9}, {"branch": 3, "at": "q = (0, 0, 1/5)", "equivalent_wavevectors": 2, "frequency_cm-1": 22, "speed_km_per_s": 3.3, "lifetime_ps": 28, "percent_of_heat": 1.7}, {"branch": 2, "at": "q = (1/15, 0, 0)", "equivalent_wavevectors": 2, "frequency_cm-1": 10, "speed_km_per_s": 2.0, "lifetime_ps": 87, "percent_of_heat": 1.5}, {"branch": 2, "at": "q = (1/15, 0, 1/5)", "equivalent_wavevectors": 4, "frequency_cm-1": 17, "speed_km_per_s": 2.0, "lifetime_ps": 42, "percent_of_heat": 1.4}, {"branch": 3, "at": "q = (0, 1/5, 0)", "equivalent_wavevectors": 2, "frequency_cm-1": 10, "speed_km_per_s": 2.4, "lifetime_ps": 72, "percent_of_heat": 1.4}, {"branch": 3, "at": "q = (1/15, 1/5, 1/5)", "equivalent_wavevectors": 8, "frequency_cm-1": 28, "speed_km_per_s": 2.8, "lifetime_ps": 12, "percent_of_heat": 1.3}, {"branch": 3, "at": "q = (1/15, 1/5, 0)", "equivalent_wavevectors": 4, "frequency_cm-1": 20, "speed_km_per_s": 3.0, "lifetime_ps": 20, "percent_of_heat": 1.3}], "heat_capacity_weighted_anharmonic_linewidth_percent_of_frequency": 1.9, "cubic_forces_at_classical_thermal_displacements_percent_of_harmonic": 21, "four_phonon_percent_of_heat_carrying_phonons_scattering": 15, "tunnelling_percent_of_conductivity": 6}, "structure": {"cell": {"a": 4.254, "b": 15.818, "c": 11.094}, "sites": [["Cs", "4c", 0, 0.257, 0.25], ["Tb", "4a", 0, 0, 0], ["Cd", "4c", 0, 0.5427, 0.25], ["Se", "4c", 0, 0.9405, 0.25], ["Se", "8f", 0, 0.3787, 0.5449]], "relaxed_in": "r²SCAN+rVV10", "starting_structure": "a measured one from the Crystallography Open Database"}, "ground_state": {"method": "r²SCAN+rVV10", "program": "our DFT code", "energy_above_hull_meV_per_atom": 0, "magnetic_order_without_4f_moments": "none"}, "notes_on_the_results": {"notes": ["The conductivity would be 20% higher without four-phonon scattering, and 2% lower in the relaxation-time approximation.", "Our own correction for the longest sound waves, which phono3py's mesh samples poorly, gives 9% of the conductivity.", "The grains' walls are taken to scatter every phonon. The conductivity in grains includes 0.08 W/(m K) of tunnelling, which was calculated again with the walls' scattering added to the modes' widths. The values by axis within one grain include tunnelling.", "Tunnelling isn't calculated again for the mean values without four-phonon scattering and with one isotope of each element, but is held at 0.08 W/(m K).", "By the fitted force constants, the lowest optical mode at Γ is 37 cm⁻¹, with 38% of its kinetic energy on Cs, 33% on Tb and 27% on Se (20% on Se2); and the lowest mode of the waves that double the cell, at the zone-boundary point q = (1, 0, 0) ≡ (0, 1, 0), is 20 cm⁻¹, moving the atoms mostly along c, with 41% of its kinetic energy on Se (23% on Se2 and 18% on Se1), 37% on Tb and 21% on Cd. Under 40 cm⁻¹ the fit can be off by tens of cm⁻¹, and can hide a weak instability. A mode can be low because its atoms are heavy, so these shares needn't show which atom is held most loosely.", "A separate calculation of its harmonic spectrum, by frozen waves, found no imaginary mode at its own wavevectors."]}, "run_times": {"this_property": ["Drawing of randomly displaced supercells: 2 s on 4 vCPUs (AMD EPYC).", "Our DFT code, r²SCAN+rVV10 single point, 122 runs: from 11 s (48 atoms, 4 k-points) to 84 s (60 atoms, 12 k-points) on 16 vCPUs (AMD EPYC), summing to 52 min.", "Our DFT code, r²SCAN DFPT permittivity and Born charges with their ground state (12 atoms, 40 k-points, 80-point k-mesh for the field's response in a reduced basis): 1.9 min on 16 vCPUs (AMD EPYC).", "phono3py and FourPhonon, phonon Boltzmann transport with three-phonon scattering and randomly sampled four-phonon processes, after a fit of force constants to given forces (12 atoms, 750 three-phonon q-points): 3.4 min on 16 vCPUs (AMD EPYC).", "Together these used 15 vCPU-hours."]}}